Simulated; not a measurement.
{"formula": "La2Cr2C2N", "space_group": "C2/m", "property": "magnetic ground state among collinear orders", "method": {"name": "r²SCAN", "program": "dft", "known_error": "On metals of V to Ni other than oxides and halides in our tests, it told rightly whether a magnet has a net moment or is an antiferromagnet in 82 of 96, made strong magnets' net moments 14% too large on average, and gave moments to 13 of 22 that have no magnetic order. Its competing phases and elements may have used any of our builds. Put on one zero, their energies agreed within 0.13 meV per atom in nine of ten, but about one magnetic run in fifty ended in another state."}, "notes": ["The moments are spins alone, and a site's is that within a sphere whose radius is about 0.4 of its atom's shortest bond.", "Plain r²SCAN's moments in the antiferromagnetic metals that we tested were about right where the measured ones are large, but 1 to 2 μB too high where those are about 2 μB or less. Plain r²SCAN also gives moments, small or large, to many metals that have no magnetic order.", "r²SCAN puts the magnetic metals Cr, Fe and Co too low in energy beside many of their compounds, so this crystal's energy above the hull may be too high."], "caution": "Some of these results are doubtful; see the notes after them.", "values": {"magnetic_order": "antiferromagnetic", "kind_of_order_is_decided_in_this_method": true, "net_moment_μB_per_formula_unit": 0.0, "site_moments_μB": {"Cr": [1.07, -1.07], "C": [0.07, -0.07]}, "list_of_orders": [{"order": "spins opposed in all of the Cr–Cr pairs at 2.50 Å, all at 3.67 Å, all at 5.41 Å and all at 5.42 Å (0.8 μB on Cr)", "energy_meV_per_magnetic_atom": -26}, {"order": "the ground state's order (spins opposed in all of the Cr–Cr pairs at 2.50 Å, all at 3.67 Å, all at 5.41 Å and none at 5.42 Å)", "energy_meV_per_magnetic_atom": -25}, {"order": "spins opposed in none of the Cr–Cr pairs at 2.50 Å, all at 3.67 Å, none at 5.41 Å and all at 5.42 Å (0.7 μB on Cr)", "energy_meV_per_magnetic_atom": -19.8}, {"order": "spins opposed in none of the Cr–Cr pairs at 2.50 Å, all at 3.67 Å, none at 5.41 Å and none at 5.42 Å (0.7 μB on Cr)", "energy_meV_per_magnetic_atom": -18.8}, {"order": "parallel spins (0.1 μB on Cr)", "energy_meV_per_magnetic_atom": 0}]}, "structure": {"cell": {"a": 10.563, "b": 3.429, "c": 6.615, "beta": 122.31}, "sites": [["La", "4i", 0.4277, 0, 0.6657], ["Cr", "4i", 0.1975, 0, 0.0771], ["C", "4i", 0.1992, 0, 0.7672], ["N", "2a", 0, 0, 0]], "relaxed_in": "r²SCAN", "starting_structure": "a calculated one from the Alexandria database"}, "ground_state": {"method": "r²SCAN", "program": "dft", "energy_above_hull_meV_per_atom": 99}, "notes_on_the_results": {"notes": ["By their coarse meshes of k-points, the list's energies can be several meV off.", "Spins are opposed in all of the Cr–Cr pairs at 2.53 Å and in none at 3.43 Å. The pairs that N bridges at over 140° are Cr–N–Cr at 3.73 Å (180°), all opposed.", "This is the lowest state found from 19 collinear starts. The list's distances and energies, per Cr, are from rougher runs with fewer k-points, on the structure relaxed from parallel spins. With the two compared states relaxed and with the full k-points, this state lies 40 meV per Cr below parallel spins. The order that is lowest in the list ends 1.4 meV per Cr above this one. The list leaves out further states, from −6.8 up."]}}